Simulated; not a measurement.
{"material": "amorphous La₀.₆Ta₀.₄O₁.₉ on 4H-SiC", "family": "amorphous insulators on GaN and silicon carbide", "design": {"channel": "4H-SiC", "host": "La", "guest": "Ta", "share": 0.4, "nitrogen": 0}, "what": "band alignment of amorphous La₀.₆Ta₀.₄O₁.₉ on 4H-SiC(0001)", "method": "The line-up is the mean of 10 stacks in r²SCAN, and the insulator's edges are the median of 6 vibrating cells in dielectric-dependent PBE0. All were quenched with the learned potential PET-MAD. The channel's edges are HSE06's, with spin–orbit coupling. The code is our DFT code, but for the channel's lattice and spin–orbit shift and the permittivity, which are VASP's. The interfaces are abrupt, with no interlayer. A stack has a gap if r²SCAN gives it over 0.3 eV at its one k-point. The others are averaged in, and the barriers are unsound if they are the majority. The optical permittivity is from r²SCAN in VASP.", "check_against_measurements": {"summary": "Barriers for holes were compared with 18 photoemission values from three groups, mostly of simple oxides on GaN. A change of insulator within one group's values was 0.63 eV off, against 1.03 eV for predicting no change, but among the metal oxides alone it was hardly better than predicting no change. Barriers for electrons failed the same check (1.6 eV off, no better than no change), and oxynitrides, the interface's own dipole and the other properties are unchecked.", "properties": {"barrier for holes": {"bar": "missed, with an error in a change of 0.63 eV, where 0.5 was allowed and predicting no change gives 1.03", "least_change_taken_as_resolved": "0.65 eV"}}, "failed": {"barrier for electrons": "an error in a change of 1.63 eV, against a bar of 0.50 and 1.60 for predicting no change"}}, "known_limit": "Against 12 measured cases on GaN and SiC, ten of this method's conduction edges were within about 0.8 eV, as often high as low. MgO's was about 3 eV too low, and that of an oxide of Al and Ti 1.5 eV too high. So a change in the barrier for electrons between insulators was no better than predicting none.", "caveats": ["By our own rule, a cell is partly crystallised if its cations' strongest Bragg peak is over half a perfect crystal's. Glassy ones have 0.15 to 0.4 of it, and some lie between.", "The hybrid's gaps of these glasses can miss those of real films by about 2 eV either way. Silica's is 9.9 eV against a measured 8.9 (Afanas'ev and Stesmans, 2000), and MgO's barriers on GaN are 2.3 eV for holes and 0.1 for electrons, against a measured 1.2 and 2.8 (Supardan and colleagues, 2019)."], "percent_of_stacks_with_a_gap": 100.0, "channel_gap_ev": 3.137, "values": {"electron_barrier_ev": 0.373, "hole_barrier_ev": 2.364, "insulator_gap_ev": 5.874, "density_g_cm3": 6.863, "optical_permittivity": 4.043}, "standard_errors_of_sampling": {"electron_barrier_ev": 0.136, "hole_barrier_ev": 0.12, "insulator_gap_ev": 0.12, "density_g_cm3": 0.119, "optical_permittivity": 0.077}, "partly_crystallised_but_counted_with_the_rest": {"stacks": "0 of 10", "cells_of_the_glass": "1 of 6"}, "definitions": "The barrier for holes is the channel's valence edge less the insulator's, and that for electrons is the insulator's conduction edge less the channel's. By our own rule, the glass's valence edge passes over one filled level for every 20 anions, which in oxides usually puts it 0.2 to 0.7 eV under the highest, and with nitrogen can put it further. Its conduction edge passes over up to as many empty levels that are spread over fewer than ten atoms.", "run_times": ["r²SCAN and HSE06 on the channel's crystal in our DFT code (8 atoms): 8 s on 16 vCPUs (Intel Xeon).", "melt, quench and vibrations of the glass with PET-MAD, 6 runs (93 atoms): 707 to 1,874 s each on 4 vCPUs (AMD EPYC, Intel Xeon).", "r²SCAN relaxation of the glass in our DFT code, 6 runs (93 atoms): 169 to 746 s each on 16 vCPUs (AMD EPYC, Intel Xeon).", "levels of the glass in our DFT code, once with HSE06 and twice with dielectric-dependent PBE0, 6 runs (93 atoms): 213 to 417 s each on 16 vCPUs (AMD EPYC, Intel Xeon).", "melt and quench of the insulator on the channel with PET-MAD, 10 runs (267 atoms): 1,206 to 1,917 s each on 16 vCPUs (AMD EPYC).", "r²SCAN relaxation of the stack in our DFT code, 10 runs (363 atoms): 194 to 410 s each on 16 vCPUs (AMD EPYC, Intel Xeon)."]}